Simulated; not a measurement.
{"formula": "Ti2Co5SiB2", "space_group": "P4/mbm", "property": "a calculation that gave no result", "of": {"calculation": "magnetocrystalline anisotropy", "settings": {"functional": "r2SCAN", "self-consistent": false}}, "method": {"name": "magnetocrystalline anisotropy, for the crystal as relaxed in r²SCAN", "program": "dft"}, "notes": ["The remaining notes are on the crystal's structure and ground state.", "r²SCAN puts the magnetic metals Cr, Fe and Co too low in energy beside many of their compounds, so one that has been made can seem unstable, most of all where that element is among its competing phases.", "r²SCAN can give a metal moments that are too large, or that the real one lacks, and can choose the wrong order."], "structure": {"cell": {"a": 8.508, "c": 2.821}, "sites": [["Ti", "4g", 0.1763, 0.6763, 0], ["Co", "2c", 0, 0.5, 0.5], ["Co", "8j", 0.0672, 0.2141, 0.5], ["Si", "2a", 0, 0, 0], ["B", "4g", 0.3779, 0.8779, 0]], "relaxed_in": "r²SCAN", "starting_structure": "a calculated one from the Alexandria database"}, "ground_state": {"method": "r²SCAN", "program": "dft", "energy_above_hull_meV_per_atom": 55, "magnetic_order": "ferromagnetic"}, "notes_on_the_results": {"notes": ["The anisotropy is not settled, since the spins' response to spin–orbit coupling comes out unstable. An unstable response may be the method's fault, or the calculated collinear order may be no minimum."]}, "run_times": {"this_calculation": ["r²SCAN single point with force-theorem magnetic anisotropy, stopped by an error, 3 runs (20 atoms, 162 k-points, spin-polarised): 31 to 82 s each on 16 vCPUs (AMD EPYC), summing to 2.6 min."]}}